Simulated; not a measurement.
{"material": "amorphous Ti₅₁Bi₄₉ oxide", "nominal_atomic_percent": {"Bi": 17.79, "O": 63.7, "Ti": 18.51}, "how_its_cells_were_made": "The learned potential PET-MAD-S 1.6 cooled 6 melts of about 101 atoms (starting temperature 3500 to 3800 K) at 77 to 83 K/ps, with its pressure corrected to DFT's, to 45% of their starting temperature, and then to 300 K in a few ps. VASP, in r²SCAN+rVV10 without spin, then relaxed each glass's atoms and volume at 0 K. Springs kept the hot anions from pairing. So fast a quench leaves more disorder than a real glass has, and the composition may really crystallise or unmix.", "cell": "Number 2 of 6. One cell's values scatter about the glass's.", "atoms_in_the_cell": {"Bi": 18, "O": 63, "Ti": 18}, "structure": {"method": "A learned potential's quench, last relaxed in r²SCAN+rVV10 by our DFT code.", "cubic_cell_side_angstrom": 11.273, "positions_angstrom": {"Bi": [[9.78, 5.7, 0.29], [6.36, 8.03, 1.22], [4.61, 5.42, 4.36], [5.54, 6.22, 9.3], [1.2, 2.47, 10.83], [7.61, 3.15, 5.78], [2.87, 5.39, 0.74], [5.22, 2.53, 9.14], [6.91, 10.95, 7.25], [9.24, 2.81, 2.36], [3.91, 8.79, 7.27], [9.59, 8.28, 5.31], [8.44, 11.21, 3.97], [1.39, 10.59, 4.95], [0.56, 7.53, 8.06], [11.23, 2.93, 5.6], [0.54, 5.77, 3.33], [3.86, 11.1, 1.66]], "O": [[7.23, 3.16, 8.67], [2.75, 8.75, 4.64], [0.33, 0.91, 6.51], [5.28, 4.44, 10.95], [9.12, 10.45, 6.12], [4.18, 9.83, 10.97], [0.33, 1.3, 9.3], [5.48, 1.39, 7.21], [4.35, 8.88, 2.47], [9.74, 5.35, 2.58], [2.85, 6.35, 3.05], [4.63, 7.06, 0.15], [1.75, 3.76, 3.97], [0.19, 9.43, 6.28], [5.42, 7.29, 7.33], [1.99, 4.88, 9.93], [6.27, 4.99, 5.73], [5.86, 5.44, 2.6], [10.64, 10.11, 8.88], [1.86, 5.93, 7.34], [7.97, 1.09, 2.15], [9.59, 4.09, 6.41], [10.49, 7.63, 0.44], [5.17, 9.92, 8.51], [6.82, 9.45, 3.59], [11.13, 11.07, 3.39], [1.37, 3.19, 7.27], [5.79, 1.98, 0.65], [1.94, 0.51, 0.05], [10.38, 6.77, 6.62], [5.32, 7.42, 4.8], [6.81, 0.33, 9.78], [7.78, 3.84, 3.77], [2.03, 10.83, 8.52], [3.97, 3.54, 2.05], [9.77, 3.93, 9.12], [4.39, 2.49, 4.62], [9.09, 1.12, 7.86], [6.47, 10.49, 0.77], [2.04, 9.93, 2.01], [6.81, 0.77, 5.17], [7.84, 8.27, 6.45], [8.68, 1.84, 10.93], [7.79, 5.9, 7.71], [7.95, 6.61, 4.41], [4.37, 4.49, 8.29], [7.65, 3.98, 1.26], [3.58, 7.46, 9.14], [2.23, 7.51, 0.84], [9.34, 1.88, 4.57], [11.15, 1.79, 1.23], [7.97, 6.59, 1.25], [2.24, 1.21, 2.7], [5.22, 10.06, 5.97], [0.76, 5.11, 1.35], [2.87, 2.3, 9.02], [3.02, 0.79, 6.31], [4.4, 11.11, 3.89], [10.41, 6.41, 9.17], [11.11, 10.33, 0.55], [1.48, 8.98, 10.38], [0.64, 7.97, 2.78], [6.72, 8.39, 10.32]], "Ti": [[3.04, 2.71, 3.36], [0.82, 10.73, 9.92], [10.31, 11.07, 7.35], [2.46, 4.49, 8.25], [3.28, 8.28, 10.73], [5.83, 3.82, 1.22], [2.6, 8.2, 2.94], [9.48, 5.4, 7.86], [7.22, 0.9, 0.4], [1.96, 1.3, 7.8], [8.78, 2.42, 9.2], [5.94, 10.02, 10.2], [0.56, 8.63, 0.9], [0.65, 0.26, 1.81], [6.81, 6.79, 6.15], [4.71, 0.88, 5.44], [5.22, 9.28, 4.18], [7.84, 5.56, 2.95]]}}, "density": {"method": "The volume that VASP's r²SCAN+rVV10 gave after the learned potential's quench.", "known_error": "It was 4% from the measured density (root mean square) in 45 oxide glasses and dense films.", "g_per_cm3": 6.53}, "thermal_conductivity": {"method": "Calculated by the harmonic theory of Allen and Feldman, in r²SCAN+rVV10 without spin, by our plane-wave PAW DFT code. That relaxed the cell's atoms again at its volume, to 0.003 eV/Å, and found its force constants by perturbation theory, at 500 eV and Γ. They were interpolated to 4×4×4 wavevectors, with the long-ranged forces of the Born charges. A mode's diffusivity sums its couplings to the others by the heat flux, and we gave that sum's delta function a Gaussian's standard deviation of 1 meV, which is four spacings of the lower half of the modes. The modes have Bose–Einstein statistics, and the structure is frozen at every temperature. Anharmonicity, the long free paths of sound waves, any electrons' heat and a film's interfaces are left out.", "known_error": "It usually reads low, and it failed its check on films. For about 55 bulk oxide glasses at room temperature, it gave a median 0.8 of the measured value, and 0.65 to 1.1 for eight in ten. About a quarter of those were measured as diffusivities, which we multiplied by our own heat capacities. For 19 oxide and nitride films the median was 0.8 too, but that range was 0.5 to 1.6, and it predicted the changes between one laboratory's films no better than assuming none. In–Zn and In–Ga–Zn oxides read 0.45 to 0.75, and no oxide of Hf or Zr could be checked. Other temperatures are nearly unchecked, and the cold values can be much lower still, as Si₃N₄'s was at 100 K.", "cautions": ["Some of these results are doubtful; see the notes after them."], "at_300_k_w_per_m_k": 0.719, "along_x_y_and_z_at_300_k_w_per_m_k": [0.673, 0.753, 0.732], "by_temperature_w_per_m_k": {"100 K": 0.355, "150 K": 0.495, "200 K": 0.596, "250 K": 0.668, "300 K": 0.719, "400 K": 0.783, "500 K": 0.818, "600 K": 0.839}, "notes_on_the_results": {"cautions": ["In this cell, some interpolated modes away from Γ are imaginary, and are left out."]}}, "dielectric_response": {"method": "Perturbation theory in r²SCAN+rVV10 by our DFT code, on a shifted 2×2×2 mesh, with the ions' part from the harmonic modes at Γ. One soft mode can dominate that part in a cell.", "known_error": "These weren't themselves checked against measurements. In 356 oxide cells both constants were a median 2% above those of a method in VASP, whose static constant erred by about 25% against measured oxides. That one was 1.6 to 1.8 times too high for five of nine films with much La or Zr, and only 0.4 to 0.6 of the four highest measured constants, those of Nb₂O₅, SrTa₂O₆, LaLuO₃ and a bismuth borate.", "electronic_dielectric_constant": 5.33, "static_dielectric_constant": 34.7, "mean_born_charges_e": {"Bi": 4.44, "O": -2.67, "Ti": 4.9}}, "run_times": ["r²SCAN+rVV10 relaxation, perturbation theory with a field and Allen–Feldman sums in our DFT code (99 atoms): 828 s on 16 vCPUs (AMD EPYC)."]}